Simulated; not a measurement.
{"formula": "Ga2SiSe", "space_group": "I-42d", "property": "elastic stiffness", "method": {"name": "r²SCAN, from the stresses under strains of about 1% with the atoms relaxed, at 0 K", "program": "dft", "known_error": "In our tests of r²SCAN on semiconductors and insulators without moments, the bulk modulus was typically 6% from the measured one (167 crystals), and the shear modulus 4%, mostly too high (57)."}, "notes": ["The constants are the independent ones, in Voigt's notation, with x along a and y in the plane of a and b.", "The first three moduli are a polycrystal's, as Hill's means of Reuss's and Voigt's bounds, and they give the sound speeds and the Debye temperature. The hydrostatic bulk modulus is a single crystal's, in the limit of zero pressure. The minimum conductivity is Cahill's estimate of what vibrations alone would carry in the same solid fully disordered, at high temperature, and isn't the crystal's.", "An elastically stable crystal can still have unstable vibrations.", "The remaining notes are on the crystal's structure and ground state.", "The gap in r²SCAN is typically 20 to 30% too narrow, by our tests."], "values": {"bulk_modulus_GPa": 63.9, "shear_modulus_GPa": 38.0, "young_modulus_GPa": 95.0, "poisson_ratio": 0.25, "elastically_stable": true, "elastic_constants_GPa": {"C11": 97.9, "C12": 48.7, "C13": 44.8, "C33": 102, "C44": 47.3, "C66": 50.2}, "density_g_per_cm3": 4.42, "hydrostatic_bulk_modulus_GPa": 63.9, "bulk_modulus_bounds_GPa": [63.9, 63.9], "shear_modulus_bounds_GPa": [36.3, 39.6], "universal_anisotropy_index": 0.46, "bulk_over_shear_modulus": 1.68, "young_moduli_along_x_y_z_GPa": [67.5, 67.5, 75.1], "linear_compressibilities_along_x_y_z_per_TPa": [5.24, 5.24, 5.18], "longitudinal_sound_speed_km_per_s": 5.09, "transverse_sound_speed_km_per_s": 2.93, "mean_sound_speed_km_per_s": 3.25, "debye_temperature_K": 340, "minimum_lattice_thermal_conductivity_W_per_m_K": 0.75}, "structure": {"cell": {"a": 5.679, "c": 11.481}, "sites": [["Ga", "8d", 0.2233, 0.25, 0.125], ["Si", "4a", 0, 0, 0], ["Se", "4b", 0, 0, 0.5]], "relaxed_in": "r²SCAN", "starting_structure": "a calculated one from the Alexandria database"}, "ground_state": {"method": "r²SCAN", "program": "dft", "energy_above_hull_meV_per_atom": 37, "magnetic_order": "none"}, "run_times": {"this_property": ["r²SCAN relaxation in a fixed cell for the elastic constants, 2 runs (8 atoms, 5×5×5 k-mesh, 4 steps): 15 to 16 s each on 16 vCPUs (AMD EPYC).", "r²SCAN relaxation in a fixed cell for the elastic constants, 2 runs (8 atoms, 5×5×5 k-mesh, 4 steps): 25 to 29 s each on 4 vCPUs (AMD EPYC).", "Together these used 12 vCPU-minutes."]}}